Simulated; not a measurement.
{"material": "ZrRu on BeTe(110)", "family": "metallic compounds on III–V and II–VI semiconductors", "design": {"semiconductor": "BeTe", "face": "(110)", "contact": "ZrRu"}, "name": "ZrRu on BeTe(110)", "semiconductor": "BeTe", "semiconductor_face": "(110)", "contact": "ZrRu", "contact_structure": "relaxed from COD 1539013", "contact_space_group": "Pm-3m", "spin": "none, so any magnetic order is left out", "terminating_element": null, "segregated_element": null, "method": "Periodic cells of alternating semiconductor and contact, each with two interfaces and its own orientation of the contact, which takes the strain. The learned potential PET-MAD chose each cell's endings and arrangement. Our DFT code then relaxed all but the semiconductor's middle in r²SCAN (PAW, 480 eV). A barrier joins r²SCAN's Fermi level to the bulk's HSE06 band edges through the electrostatic potential in that middle, with spin–orbit coupling in the valence edge. It and the interface energy are means of the cell's two interfaces. The interface energy is against the bulk semiconductor and the strained contact, whose strain energy is the learned potential's, at the chemical potentials given, which are in the middle of any range that is left free, and against the pure element for any added atoms. That with no reservoir has each cell at the potentials that favour it least, of those that the two crystals allow. A relaxation has settled once its forces are under 0.12 eV/Å and the next step promises under 0.03 eV, or once they are under 0.35 eV/Å and two steps have gained under 0.03 eV.", "check_against_measurements": {"summary": "This method failed its comparison with measurements on such contacts. Against 47 published barriers of cleanly laid contacts on III–V crystals, nearly all pure metals and two on an antimony-covered face, it was 0.30 eV off (root mean square), and 0.19 eV too low on average. The difference between two contacts on one crystal was 0.22 eV off, which is worse than the 0.17 eV of predicting none, though the difference between two semiconductors under one metal did beat that. These compounds, the ordered alloys and interface energies are unchecked. So these values are this method's, and aren't known to be a real contact's.", "properties": {}}, "notes": ["every interface is clean and at 0 K; the search lets the outer 3 to 4 Å of each crystal mix, which for a reactive metal can take up most or all of the contact, as that may be only 11 Å thick", "the search is short and can miss the lowest arrangement, and the barriers have no image lowering or band bending", "the k-mesh is shifted to leave out the zone's centre, so states at a band's very edge aren't sampled; a negative barrier means that the Fermi level lies in the band, and its size is rough", "VASP supplied the band edges' small steps from the k-mesh to the true extrema, and the spin–orbit shift", "the comparison with measurements above has no II–VI crystal; in a separate one, electron barriers on ZnS, ZnTe and CdTe were nearly 0.4 eV too low"], "caution": "Some of these results are doubtful; see the notes after them.", "electron_barrier_eV": 1.33, "hole_barrier_eV": 1.07, "hse06_band_gap_eV": 2.41, "interface_energy_J_per_m2": 0.76, "interface_energy_with_no_reservoir_J_per_m2": 1.52, "values_are": "means over the cells", "cells_without_a_result": 0, "barrier_standard_error_eV": 0.1, "barrier_standard_error_is": "from the 0.14 eV by which such a contact's cells usually scatter", "chemical_potentials_against_the_elements_eV": {"Be": -0.47, "Te": -0.47, "Zr": -0.73, "Ru": -0.73}, "cells": [{"contact_face": "(111)", "contact_strains_percent": [0.3, -1.8], "area_angstrom2": 90.6, "formula": "Be45Ru29Te52Zr34", "electron_barrier_eV": 1.39, "hole_barrier_eV": 1.02, "interface_energy_J_per_m2": 0.64, "rough_electron_barriers_at_the_semiconductors_upper_and_lower_faces_from_the_field_in_its_middle_eV": [1.53, 1.25], "k_mesh": [4, 2, 1], "largest_force_eV_per_angstrom": 0.065, "relaxation_settled": true, "thickest_mixed_layer_angstrom": 0.8, "contact_atoms": 63, "contact_atoms_over_3.6_angstrom_from_the_semiconductors": 37, "structure_from_the_learned_potential": {"lattice_angstrom": [[-8.005, 0.0, 0.0], [-4.002, -11.32, 0.0], [-4.263, -2.682, 37.698]], "species": ["Ru", "Ru", "Ru", "Ru", "Ru", "Zr", "Zr", "Zr", "Zr", "Zr", "Ru", "Ru", "Ru", "Ru", "Be", "Zr", "Zr", "Zr", "Zr", "Te", "Te", "Te", "Te", "Te", "Te", "Be", "Te", "Te", "Be", "Be", "Be", "Be", "Be", "Be", "Be", "Te", "Te", "Te", "Te", "Te", "Te", "Te", "Te", "Be", "Be", "Be", "Be", "Te", "Te", "Te", "Te", "Be", "Be", "Be", "Be", "Te", "Te", "Te", "Te", "Be", "Be", "Be", "Be", "Te", "Te", "Te", "Te", "Be", "Be", "Be", "Be", "Te", "Te", "Te", "Te", "Be", "Be", "Be", "Be", "Te", "Te", "Te", "Te", "Be", "Be", "Be", "Be", "Te", "Te", "Te", "Te", "Be", "Be", "Be", "Be", "Te", "Te", "Te", "Te", "Be", "Be", "Be", "Be", "Be", "Be", "Be", "Be", "Te", "Te", "Te", "Te", "Te", "Te", "Te", "Te", "Zr", "Zr", "Zr", "Zr", "Zr", "Ru", "Ru", "Ru", "Ru", "Ru", "Zr", "Zr", "Zr", "Zr", "Zr", "Ru", "Ru", "Ru", "Ru", "Ru", "Zr", "Zr", "Zr", "Zr", "Zr", "Ru", "Ru", "Ru", "Ru", "Ru", "Zr", "Zr", "Zr", "Zr", "Zr", "Ru", "Ru", "Ru", "Ru", "Ru", "Zr", "Zr", "Zr", "Zr", "Zr"], "cartesian_positions_angstrom": [[-9.807, -6.856, -16.025], [-5.898, -4.586, -15.903], [-5.876, -9.108, -15.876], [-5.874, 0.011, -15.757], [-1.882, -2.386, -15.761], [-7.059, -6.84, -15.052], [-3.272, -8.86, -14.905], [-3.308, -4.86, -14.912], [-7.208, -2.23, -14.822], [-3.175, -0.138, -14.753], [-8.504, -4.726, -14.131], [-8.498, -8.985, -14.107], [-4.597, -2.536, -14.068], [-0.553, 0.163, -14.017], [-9.775, -6.832, -13.739], [-5.937, -4.391, -12.966], [-5.892, -9.229, -12.956], [-9.853, -10.844, -12.954], [-1.852, -2.898, -12.955], [-4.035, -6.782, -12.433], [-7.94, -6.857, -12.201], [-3.853, -1.235, -11.845], [-7.834, -1.328, -11.816], [-1.987, -4.249, -10.127], [-10.036, -9.787, -10.046], [-3.951, -5.703, -10.064], [-6.011, -9.858, -9.982], [-5.971, -4.298, -9.972], [-8.013, -5.626, -9.905], [-7.994, 0.101, -9.822], [-8.065, -11.175, -9.792], [-2.007, -2.874, -8.043], [-5.986, -8.461, -7.975], [-10.008, -8.462, -7.972], [-5.999, -2.818, -7.971], [-3.986, -7.07, -8.042], [-8.004, -7.09, -7.997], [-4.002, -1.437, -7.979], [-8.011, -1.448, -7.975], [-10.006, -9.905, -6.004], [-6.004, -9.905, -6.004], [-6.004, -4.245, -6.004], [-2.001, -4.245, -6.004], [-8.005, -5.66, -6.004], [-4.002, -5.66, -6.004], [-4.002, 0.0, -6.004], [-8.005, 0.0, -6.004], [-8.005, -7.075, -4.002], [-4.002, -7.075, -4.002], [-4.002, -1.415, -4.002], [-8.005, -1.415, -4.002], [-6.004, -2.83, -4.002], [-2.001, -2.83, -4.002], [-6.004, -8.49, -4.002], [-10.006, -8.49, -4.002], [-6.004, -4.245, -2.001], [-2.001, -4.245, -2.001], [-6.004, -9.905, -2.001], [-10.006, -9.905, -2.001], [-4.002, 0.0, -2.001], [-8.005, 0.0, -2.001], [-4.002, -5.66, -2.001], [-8.005, -5.66, -2.001], [-4.002, -1.415, 0.0], [-8.005, -1.415, 0.0], [-4.002, -7.075, 0.0], [-8.005, -7.075, 0.0], [-6.004, -8.49, 0.0], [-10.006, -8.49, 0.0], [-2.001, -2.83, 0.0], [-6.004, -2.83, 0.0], [-6.004, -9.905, 2.001], [-10.006, -9.905, 2.001], [-2.001, -4.245, 2.001], [-6.004, -4.245, 2.001], [-4.002, -5.66, 2.001], [-8.005, -5.66, 2.001], [0.0, 0.0, 2.001], [-4.002, 0.0, 2.001], [-4.002, -7.075, 4.002], [-8.005, -7.075, 4.002], [-8.005, -1.415, 4.002], [-4.002, -1.415, 4.002], [-2.001, -2.83, 4.002], [-6.004, -2.83, 4.002], [-10.006, -8.49, 4.002], [-6.004, -8.49, 4.002], [-2.001, -4.245, 6.004], [-6.004, -4.245, 6.004], [-10.006, -9.905, 6.004], [-6.004, -9.905, 6.004], [0.0, 0.0, 6.004], [-4.002, 0.0, 6.004], [-8.005, -5.66, 6.004], [-4.002, -5.66, 6.004], [-7.998, -1.421, 7.964], [-4.0, -1.407, 7.983], [-8.007, -7.128, 7.979], [-4.011, -7.11, 7.994], [-6.009, -2.786, 7.961], [-2.0, -2.824, 8.015], [-6.0, -8.532, 8.034], [-10.02, -8.51, 8.036], [-4.038, -5.487, 9.776], [-7.978, -5.554, 9.812], [-7.948, 0.003, 9.89], [-3.996, 0.042, 9.93], [-6.037, -4.145, 9.971], [-1.995, -4.221, 10.036], [-5.942, -9.972, 10.075], [-10.016, -9.878, 10.199], [-7.816, -7.153, 11.714], [-4.103, -1.491, 11.875], [-8.158, -1.517, 11.941], [-4.235, -6.595, 11.946], [-2.176, -3.192, 13.029], [-6.319, -4.905, 13.108], [-6.158, 0.072, 13.148], [-6.235, -9.451, 13.158], [-10.096, -7.621, 13.332], [-3.517, -5.078, 14.198], [-7.513, -2.868, 14.208], [-3.476, -0.293, 14.241], [-7.48, -7.278, 14.398], [-3.557, -9.512, 14.437], [-0.878, -0.514, 14.9], [-4.857, -2.683, 14.917], [-4.859, -7.258, 15.088], [-8.844, -5.071, 15.158], [-8.747, -9.538, 15.307], [-2.183, -2.776, 15.964], [-6.157, -0.5, 16.009], [-6.151, -4.973, 16.039], [-6.16, -9.529, 16.112], [-10.163, -7.265, 16.127], [-3.509, -9.57, 17.032], [-7.451, -7.225, 17.124], [-3.528, -4.959, 16.987], [-7.495, -2.732, 16.958], [-3.451, -0.552, 16.995], [-4.822, -7.238, 17.992], [-8.823, -4.982, 17.999], [-4.821, -2.74, 17.958], [-0.821, -0.524, 17.951], [-8.803, -9.555, 18.013], [-6.153, -0.536, 18.918], [-6.106, -9.565, 18.913], [-10.182, -7.222, 18.935], [-6.138, -4.944, 18.985], [-2.138, -2.759, 18.968], [-3.445, -9.547, 19.875], [-7.482, -7.266, 19.932], [-3.482, -4.955, 19.968], [-7.472, -2.766, 19.968], [-3.47, -0.492, 19.922], [-4.799, -2.695, 20.945], [-0.787, -0.524, 20.895], [-8.799, -9.545, 20.715], [-4.816, -7.232, 20.877], [-8.797, -5.022, 20.926]]}, "structure_relaxed_in_r2scan": {"lattice_angstrom": [[-8.005, 0.0, 0.0], [-4.002, -11.32, 0.0], [-4.307, -2.694, 37.663]], "species": ["Ru", "Ru", "Ru", "Ru", "Ru", "Zr", "Zr", "Zr", "Zr", "Zr", "Ru", "Ru", "Ru", "Ru", "Be", "Zr", "Zr", "Zr", "Zr", "Te", "Te", "Te", "Te", "Te", "Te", "Be", "Te", "Te", "Be", "Be", "Be", "Be", "Be", "Be", "Be", "Te", "Te", "Te", "Te", "Te", "Te", "Te", "Te", "Be", "Be", "Be", "Be", "Te", "Te", "Te", "Te", "Be", "Be", "Be", "Be", "Te", "Te", "Te", "Te", "Be", "Be", "Be", "Be", "Te", "Te", "Te", "Te", "Be", "Be", "Be", "Be", "Te", "Te", "Te", "Te", "Be", "Be", "Be", "Be", "Te", "Te", "Te", "Te", "Be", "Be", "Be", "Be", "Te", "Te", "Te", "Te", "Be", "Be", "Be", "Be", "Te", "Te", "Te", "Te", "Be", "Be", "Be", "Be", "Be", "Be", "Be", "Be", "Te", "Te", "Te", "Te", "Te", "Te", "Te", "Te", "Zr", "Zr", "Zr", "Zr", "Zr", "Ru", "Ru", "Ru", "Ru", "Ru", "Zr", "Zr", "Zr", "Zr", "Zr", "Ru", "Ru", "Ru", "Ru", "Ru", "Zr", "Zr", "Zr", "Zr", "Zr", "Ru", "Ru", "Ru", "Ru", "Ru", "Zr", "Zr", "Zr", "Zr", "Zr", "Ru", "Ru", "Ru", "Ru", "Ru", "Zr", "Zr", "Zr", "Zr", "Zr"], "cartesian_positions_angstrom": [[-9.831, -6.845, -16.035], [-5.877, -4.597, -15.941], [-5.862, -9.087, -15.912], [-5.857, 0.036, -15.796], [-1.871, -2.38, -15.801], [-7.069, -6.83, -15.054], [-3.258, -8.862, -14.913], [-3.305, -4.838, -14.901], [-7.21, -2.224, -14.824], [-3.172, -0.12, -14.744], [-8.559, -4.702, -14.143], [-8.56, -9.0, -14.131], [-4.669, -2.616, -14.074], [-0.608, 0.234, -14.032], [-9.791, -6.821, -13.736], [-5.989, -4.404, -12.946], [-5.935, -9.199, -12.962], [-9.867, -10.827, -12.967], [-1.859, -2.911, -12.953], [-4.019, -6.776, -12.447], [-7.939, -6.855, -12.197], [-3.844, -1.198, -11.909], [-7.858, -1.298, -11.861], [-1.994, -4.24, -10.114], [-10.029, -9.8, -10.031], [-3.952, -5.7, -10.058], [-6.006, -9.854, -9.981], [-5.973, -4.3, -9.967], [-8.021, -5.62, -9.904], [-7.99, 0.102, -9.843], [-8.057, -11.184, -9.821], [-2.005, -2.867, -8.048], [-5.985, -8.463, -7.987], [-10.005, -8.468, -7.98], [-5.998, -2.819, -7.985], [-3.982, -7.072, -8.029], [-8.005, -7.086, -7.989], [-4.0, -1.43, -7.984], [-8.01, -1.441, -7.979], [-10.006, -9.905, -6.004], [-6.004, -9.905, -6.004], [-6.004, -4.245, -6.004], [-2.001, -4.245, -6.004], [-8.005, -5.66, -6.004], [-4.002, -5.66, -6.004], [-4.002, 0.0, -6.004], [-8.005, 0.0, -6.004], [-8.005, -7.075, -4.002], [-4.002, -7.075, -4.002], [-4.002, -1.415, -4.002], [-8.005, -1.415, -4.002], [-6.004, -2.83, -4.002], [-2.001, -2.83, -4.002], [-6.004, -8.49, -4.002], [-10.006, -8.49, -4.002], [-6.004, -4.245, -2.001], [-2.001, -4.245, -2.001], [-6.004, -9.905, -2.001], [-10.006, -9.905, -2.001], [-4.002, 0.0, -2.001], [-8.005, 0.0, -2.001], [-4.002, -5.66, -2.001], [-8.005, -5.66, -2.001], [-4.002, -1.415, 0.0], [-8.005, -1.415, 0.0], [-4.002, -7.075, 0.0], [-8.005, -7.075, 0.0], [-6.004, -8.49, 0.0], [-10.006, -8.49, 0.0], [-2.001, -2.83, 0.0], [-6.004, -2.83, 0.0], [-6.004, -9.905, 2.001], [-10.006, -9.905, 2.001], [-2.001, -4.245, 2.001], [-6.004, -4.245, 2.001], [-4.002, -5.66, 2.001], [-8.005, -5.66, 2.001], [0.0, 0.0, 2.001], [-4.002, 0.0, 2.001], [-4.002, -7.075, 4.002], [-8.005, -7.075, 4.002], [-8.005, -1.415, 4.002], [-4.002, -1.415, 4.002], [-2.001, -2.83, 4.002], [-6.004, -2.83, 4.002], [-10.006, -8.49, 4.002], [-6.004, -8.49, 4.002], [-2.001, -4.245, 6.004], [-6.004, -4.245, 6.004], [-10.006, -9.905, 6.004], [-6.004, -9.905, 6.004], [0.0, 0.0, 6.004], [-4.002, 0.0, 6.004], [-8.005, -5.66, 6.004], [-4.002, -5.66, 6.004], [-8.003, -1.427, 7.957], [-3.996, -1.415, 7.98], [-8.002, -7.111, 7.99], [-4.007, -7.095, 8.002], [-6.01, -2.785, 7.966], [-1.997, -2.828, 8.022], [-5.994, -8.526, 8.049], [-10.014, -8.504, 8.05], [-4.043, -5.48, 9.814], [-7.96, -5.549, 9.852], [-7.935, -0.01, 9.889], [-3.968, 0.017, 9.942], [-6.033, -4.124, 9.976], [-1.99, -4.225, 10.034], [-5.926, -9.988, 10.058], [-9.992, -9.918, 10.155], [-7.811, -7.206, 11.707], [-4.086, -1.477, 11.924], [-8.161, -1.486, 11.979], [-4.264, -6.632, 11.944], [-2.165, -3.239, 12.994], [-6.333, -4.931, 13.104], [-6.156, 0.118, 13.115], [-6.176, -9.371, 13.105], [-10.087, -7.521, 13.367], [-3.496, -5.055, 14.188], [-7.454, -2.926, 14.2], [-3.383, -0.178, 14.209], [-7.5, -7.252, 14.386], [-3.509, -9.475, 14.438], [-0.861, -0.482, 14.893], [-4.85, -2.678, 14.91], [-4.863, -7.237, 15.12], [-8.85, -5.041, 15.174], [-8.745, -9.512, 15.277], [-2.195, -2.769, 15.979], [-6.159, -0.473, 16.0], [-6.171, -4.963, 16.074], [-6.149, -9.5, 16.125], [-10.171, -7.252, 16.151], [-3.517, -9.55, 17.042], [-7.471, -7.222, 17.129], [-3.537, -4.943, 17.0], [-7.501, -2.706, 16.945], [-3.46, -0.53, 16.96], [-4.825, -7.23, 17.989], [-8.834, -4.974, 18.006], [-4.835, -2.729, 17.942], [-0.831, -0.504, 17.934], [-8.822, -9.533, 18.008], [-6.162, -0.517, 18.89], [-6.139, -9.556, 18.883], [-10.192, -7.218, 18.927], [-6.164, -4.942, 18.963], [-2.161, -2.744, 18.939], [-3.489, -9.544, 19.84], [-7.509, -7.258, 19.893], [-3.502, -4.957, 19.926], [-7.496, -2.751, 19.91], [-3.498, -0.49, 19.858], [-4.828, -2.702, 20.904], [-0.815, -0.514, 20.829], [-8.84, -9.543, 20.719], [-4.842, -7.237, 20.827], [-8.823, -5.003, 20.908]]}}, {"contact_face": "(110)", "contact_strains_percent": [0.3, 0.3], "area_angstrom2": 45.3, "formula": "Be24Ru14Te29Zr18", "electron_barrier_eV": 1.28, "hole_barrier_eV": 1.13, "interface_energy_J_per_m2": 0.88, "rough_electron_barriers_at_the_semiconductors_upper_and_lower_faces_from_the_field_in_its_middle_eV": [1.18, 1.38], "k_mesh": [6, 4, 1], "largest_force_eV_per_angstrom": 0.109, "relaxation_settled": true, "thickest_mixed_layer_angstrom": 0.8, "contact_atoms": 32, "contact_atoms_over_3.6_angstrom_from_the_semiconductors": 18, "structure_from_the_learned_potential": {"lattice_angstrom": [[0.0, 5.66, 0.0], [-8.005, 0.0, 0.0], [-0.077, -2.054, 40.859]], "species": ["Zr", "Zr", "Ru", "Zr", "Ru", "Ru", "Ru", "Zr", "Ru", "Zr", "Zr", "Te", "Zr", "Te", "Be", "Te", "Te", "Be", "Te", "Be", "Te", "Be", "Be", "Be", "Te", "Te", "Te", "Te", "Be", "Be", "Te", "Te", "Be", "Be", "Te", "Te", "Be", "Be", "Te", "Te", "Be", "Be", "Te", "Te", "Be", "Be", "Te", "Te", "Be", "Be", "Te", "Te", "Be", "Be", "Te", "Te", "Be", "Be", "Be", "Be", "Te", "Te", "Te", "Zr", "Te", "Zr", "Te", "Zr", "Ru", "Zr", "Zr", "Ru", "Ru", "Zr", "Zr", "Zr", "Ru", "Ru", "Ru", "Zr", "Zr", "Zr", "Ru", "Ru", "Ru"], "cartesian_positions_angstrom": [[-7.735, 1.022, -18.655], [-2.392, 4.791, -18.548], [-7.694, 3.912, -18.596], [-5.14, 2.967, -18.428], [-5.083, 0.146, -18.503], [-2.382, 2.008, -18.513], [-1.034, 5.642, -16.426], [-0.582, 2.799, -16.347], [-3.72, 3.982, -16.334], [-3.52, 1.17, -16.206], [-6.373, 5.26, -16.142], [-5.838, 2.504, -14.802], [-2.271, 4.306, -14.278], [-1.616, 1.466, -13.886], [-6.001, 2.913, -12.151], [-0.003, 4.286, -12.054], [-3.996, 4.265, -11.924], [-1.961, 2.89, -11.711], [-6.012, 1.432, -10.133], [-7.983, 5.644, -10.012], [-1.989, 1.361, -9.91], [-4.021, 5.687, -9.946], [-6.006, 2.807, -8.037], [-1.994, 2.853, -7.962], [-7.986, 4.239, -8.012], [-4.015, 4.237, -7.993], [-6.004, 1.415, -6.004], [-2.001, 1.415, -6.004], [-4.002, 0.0, -6.004], [0.0, 0.0, -6.004], [-4.002, 4.245, -4.002], [0.0, 4.245, -4.002], [-2.001, 2.83, -4.002], [-6.004, 2.83, -4.002], [-2.001, 1.415, -2.001], [-6.004, 1.415, -2.001], [0.0, 0.0, -2.001], [-4.002, 0.0, -2.001], [0.0, 4.245, 0.0], [-4.002, 4.245, 0.0], [-6.004, 2.83, 0.0], [-2.001, 2.83, 0.0], [-6.004, 1.415, 2.001], [-2.001, 1.415, 2.001], [-4.002, 0.0, 2.001], [0.0, 0.0, 2.001], [-4.002, 4.245, 4.002], [0.0, 4.245, 4.002], [-2.001, 2.83, 4.002], [-6.004, 2.83, 4.002], [-2.001, 1.415, 6.004], [-6.004, 1.415, 6.004], [0.0, 0.0, 6.004], [-4.002, 0.0, 6.004], [-0.027, 4.205, 8.001], [-3.99, 4.248, 8.004], [-6.008, 2.863, 7.957], [-2.015, 2.816, 8.03], [-7.996, 0.201, 9.676], [-3.996, 5.674, 9.975], [-6.02, 1.451, 9.945], [-1.965, 1.44, 10.185], [-4.171, 4.201, 11.8], [-7.682, 1.448, 12.451], [-0.113, 4.258, 12.88], [-2.527, 2.509, 13.113], [-5.106, 1.121, 13.362], [-3.81, 4.672, 15.231], [-1.193, 3.624, 15.377], [-6.515, 2.882, 15.31], [-1.109, 0.782, 15.352], [-6.446, 5.667, 15.458], [-3.771, 1.874, 15.504], [-7.806, 4.662, 17.687], [-5.15, 0.892, 17.67], [-2.478, 2.799, 17.681], [-7.821, 1.844, 17.641], [-5.146, 3.739, 17.638], [-2.482, 5.597, 17.626], [-6.461, 2.761, 19.985], [-3.825, 4.688, 20.014], [-1.162, 0.899, 19.962], [-6.474, 5.618, 19.997], [-3.832, 1.827, 20.021], [-1.147, 3.736, 19.976]]}, "structure_relaxed_in_r2scan": {"lattice_angstrom": [[0.0, 5.66, 0.0], [-8.005, 0.0, 0.0], [-0.066, -2.028, 40.856]], "species": ["Zr", "Zr", "Ru", "Zr", "Ru", "Ru", "Ru", "Zr", "Ru", "Zr", "Zr", "Te", "Zr", "Te", "Be", "Te", "Te", "Be", "Te", "Be", "Te", "Be", "Be", "Be", "Te", "Te", "Te", "Te", "Be", "Be", "Te", "Te", "Be", "Be", "Te", "Te", "Be", "Be", "Te", "Te", "Be", "Be", "Te", "Te", "Be", "Be", "Te", "Te", "Be", "Be", "Te", "Te", "Be", "Be", "Te", "Te", "Be", "Be", "Be", "Be", "Te", "Te", "Te", "Zr", "Te", "Zr", "Te", "Zr", "Ru", "Zr", "Zr", "Ru", "Ru", "Zr", "Zr", "Zr", "Ru", "Ru", "Ru", "Zr", "Zr", "Zr", "Ru", "Ru", "Ru"], "cartesian_positions_angstrom": [[-7.7, 1.024, -18.66], [-2.372, 4.788, -18.583], [-7.694, 3.877, -18.637], [-5.109, 2.952, -18.457], [-5.066, 0.129, -18.537], [-2.382, 1.992, -18.601], [-0.973, 5.672, -16.481], [-0.624, 2.788, -16.35], [-3.687, 3.963, -16.326], [-3.527, 1.122, -16.226], [-6.376, 5.223, -16.165], [-5.859, 2.468, -14.84], [-2.226, 4.358, -14.263], [-1.737, 1.501, -13.855], [-5.989, 2.929, -12.126], [0.002, 4.29, -12.039], [-4.002, 4.306, -11.922], [-1.984, 2.896, -11.754], [-6.006, 1.437, -10.105], [-7.988, 5.652, -10.015], [-1.99, 1.39, -9.925], [-4.014, 5.7, -9.947], [-6.008, 2.819, -8.039], [-1.994, 2.852, -7.974], [-7.989, 4.25, -8.003], [-4.014, 4.244, -7.988], [-6.004, 1.415, -6.004], [-2.001, 1.415, -6.004], [-4.002, 0.0, -6.004], [0.0, 0.0, -6.004], [-4.002, 4.245, -4.002], [0.0, 4.245, -4.002], [-2.001, 2.83, -4.002], [-6.004, 2.83, -4.002], [-2.001, 1.415, -2.001], [-6.004, 1.415, -2.001], [0.0, 0.0, -2.001], [-4.002, 0.0, -2.001], [0.0, 4.245, 0.0], [-4.002, 4.245, 0.0], [-6.004, 2.83, 0.0], [-2.001, 2.83, 0.0], [-6.004, 1.415, 2.001], [-2.001, 1.415, 2.001], [-4.002, 0.0, 2.001], [0.0, 0.0, 2.001], [-4.002, 4.245, 4.002], [0.0, 4.245, 4.002], [-2.001, 2.83, 4.002], [-6.004, 2.83, 4.002], [-2.001, 1.415, 6.004], [-6.004, 1.415, 6.004], [0.0, 0.0, 6.004], [-4.002, 0.0, 6.004], [-0.035, 4.219, 8.011], [-3.995, 4.242, 7.996], [-6.025, 2.857, 7.979], [-2.01, 2.807, 8.052], [-8.009, 0.132, 9.791], [-4.011, 5.682, 9.963], [-6.044, 1.437, 9.938], [-1.988, 1.447, 10.185], [-4.248, 4.192, 11.766], [-7.732, 1.542, 12.496], [-0.063, 4.352, 12.821], [-2.524, 2.573, 13.108], [-5.093, 1.132, 13.32], [-3.799, 4.693, 15.194], [-1.162, 3.599, 15.338], [-6.498, 2.894, 15.274], [-1.075, 0.732, 15.234], [-6.432, 5.67, 15.408], [-3.729, 1.9, 15.45], [-7.801, 4.658, 17.659], [-5.133, 0.916, 17.635], [-2.453, 2.794, 17.64], [-7.796, 1.842, 17.603], [-5.134, 3.751, 17.607], [-2.473, 5.613, 17.595], [-6.453, 2.766, 19.953], [-3.806, 4.684, 19.973], [-1.149, 0.894, 19.927], [-6.447, 5.626, 19.943], [-3.807, 1.845, 19.976], [-1.116, 3.739, 19.931]]}}], "notes_on_the_results": {"notes": ["in cells 1 and 2 the two interfaces together are rich in the semiconductor's anions, as the search could choose among a face's endings and add atoms; a real contact with fewer to draw on could have another barrier", "the search could add or remove atoms at the chemical potentials given, as if from a reservoir, and the interface energy includes what that gained; had the two crystals been their only source, with pure elements left over, the same cells would give 1.52 J/m², or less if those elements reacted in turn"]}, "run_times": ["structure search with the learned potential PET-MAD, 4 runs (85 to 182 atoms): 576 to 817 s each on 16 vCPUs (AMD EPYC).", "r²SCAN relaxation in our DFT code, 2 runs (85 to 160 atoms): 72 to 354 s each on 16 vCPUs (AMD EPYC).", "r²SCAN single point in our DFT code (160 atoms): 1,038 s on 16 vCPUs (AMD EPYC).", "r²SCAN single point in our DFT code (85 atoms): 128 s on 16 vCPUs (AMD EPYC)."]}